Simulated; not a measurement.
{"material": "amorphous Si₅₈C₄₂ at 2.481 g/cm³", "nominal_atomic_percent": {"C": 42.0, "Si": 58.0}, "how_its_cells_were_made": "Learned potentials (NEPs) cooled 6 melts of about 100 atoms (starting temperature 3400 to 3700 K) at 7.6 to 130 K/ps, at the stated density. Of several coolings of each, the amorphous one of lowest energy was annealed by the learned potential PET-MAD. The amorphous ones were 2 from NEP89 and 4 from the NEP fitted to PBEsol. VASP, in r²SCAN+rVV10 without spin, then relaxed each glass's atoms at 0 K. Springs hindered gas molecules from forming while it was hot. The density is an input. So fast a quench leaves far more dangling bonds than a real film has, and the composition may really crystallise or unmix.", "cell": "Number 5 of 6. One cell's values scatter about the glass's.", "atoms_in_the_cell": {"C": 42, "Si": 58}, "structure": {"method": "A learned potential's quench, last relaxed in r²SCAN+rVV10 by our DFT code.", "cubic_cell_side_angstrom": 11.261, "positions_angstrom": {"C": [[0.68, 3.98, 3.55], [6.18, 4.95, 2.28], [2.23, 7.81, 1.03], [1.92, 8.0, 4.11], [5.69, 5.19, 5.29], [7.45, 2.46, 3.95], [2.4, 10.33, 11.05], [4.09, 2.9, 3.5], [8.53, 11.17, 1.34], [5.14, 9.2, 0.18], [11.08, 10.6, 2.67], [7.85, 8.52, 4.94], [0.18, 6.78, 10.14], [10.2, 2.12, 2.02], [0.21, 4.55, 8.0], [4.45, 4.77, 8.53], [1.03, 7.4, 7.09], [3.08, 7.67, 9.42], [11.05, 3.45, 10.58], [0.57, 9.56, 8.93], [2.89, 4.04, 5.76], [7.69, 7.76, 1.59], [4.33, 10.28, 4.35], [10.17, 9.48, 3.15], [2.59, 10.01, 6.55], [6.54, 8.6, 5.31], [10.48, 8.93, 0.26], [4.5, 3.31, 0.4], [4.46, 0.37, 1.63], [1.97, 2.48, 1.34], [11.09, 0.59, 10.86], [2.57, 1.86, 9.67], [7.81, 2.7, 0.69], [10.39, 7.18, 5.34], [2.38, 4.77, 10.47], [8.9, 5.34, 3.61], [5.14, 6.27, 11.1], [4.02, 7.14, 6.42], [6.48, 5.45, 10.7], [4.83, 7.63, 3.04], [3.04, 5.34, 2.4], [0.1, 6.72, 2.3]], "Si": [[5.51, 10.87, 2.99], [8.64, 3.76, 4.77], [2.39, 8.1, 5.99], [5.3, 11.14, 11.26], [9.57, 0.66, 9.57], [9.82, 7.78, 10.14], [9.12, 9.26, 1.58], [4.43, 8.05, 8.15], [4.15, 5.17, 6.57], [7.68, 0.83, 11.17], [2.66, 4.18, 3.84], [10.72, 2.81, 8.8], [8.94, 10.11, 4.58], [7.34, 5.17, 6.29], [0.88, 0.24, 3.88], [9.79, 3.46, 0.77], [9.94, 9.5, 8.51], [7.65, 6.07, 2.49], [4.13, 10.3, 7.66], [0.62, 4.99, 9.83], [10.81, 8.54, 6.51], [1.17, 10.7, 7.55], [1.36, 3.5, 6.76], [3.25, 8.66, 11.08], [10.58, 5.09, 2.59], [0.65, 2.33, 2.74], [2.77, 4.2, 0.93], [6.31, 3.93, 0.64], [3.94, 2.27, 5.38], [1.27, 7.79, 8.9], [3.39, 8.95, 3.34], [4.71, 6.1, 1.89], [3.67, 5.97, 9.92], [5.97, 8.73, 1.92], [0.46, 7.55, 0.64], [5.79, 3.8, 3.81], [3.45, 0.18, 9.84], [2.91, 0.0, 5.1], [5.66, 10.29, 5.71], [3.6, 3.41, 9.91], [0.06, 5.86, 6.47], [8.36, 1.8, 2.31], [11.22, 7.94, 3.77], [0.54, 10.17, 10.68], [11.04, 3.83, 5.17], [5.31, 7.15, 4.96], [2.84, 10.55, 1.65], [3.85, 2.11, 1.76], [8.67, 6.77, 5.01], [1.09, 2.06, 10.96], [1.46, 1.67, 8.15], [6.25, 5.15, 8.77], [7.76, 6.98, 11.01], [5.81, 7.91, 10.28], [1.97, 6.83, 2.52], [10.34, 0.41, 1.32], [7.14, 0.55, 4.45], [10.85, 10.82, 5.82]]}}, "density": {"method": "It's an input.", "g_per_cm3": 2.48}, "pressure": {"method": "The static pressure at that density, in r²SCAN+rVV10 by our DFT code.", "known_error": "It was within 1.5 GPa of VASP's in 19 films. It depends on the quench, and isn't a prediction of a deposited film's stress.", "gpa": -7.5}, "thermal_conductivity": {"method": "Calculated by the harmonic theory of Allen and Feldman, in r²SCAN+rVV10 without spin, by our plane-wave PAW DFT code. That relaxed the cell's atoms again at its volume, to 0.003 eV/Å, and found its force constants by perturbation theory, at 500 eV and the k-point (¼, ¼, ¼). They were interpolated to 4×4×4 wavevectors. The long-ranged forces of the Born charges are left out in this cell, where the filled and empty levels at that k-point, which may be a defect's, lie within 0.5 eV, and the levels there are smeared by 0.05 eV. A mode's diffusivity sums its couplings to the others by the heat flux, and we gave that sum's delta function a Gaussian's standard deviation of 1.5 meV, which is four spacings of the lower half of the modes. The modes have Bose–Einstein statistics, and the structure is frozen at every temperature. Anharmonicity, the long free paths of sound waves, any electrons' heat and a film's interfaces are left out.", "known_error": "It failed its check, and can read far too low. For 17 films of silicon nitride, silicon and carbon at room temperature, it gave a median 0.7 of the measured value, and 0.4 to 1.0 for eight in ten. It told them apart no better than one constant does. Hydrogenated silicon came out at a third of the measured value, and a bulk diamond-like carbon at under a tenth. Three carbon films read 0.8 to 1.5 at room temperature, and 0.4 to 0.9 at 100 K.", "cautions": ["Some of these results are doubtful; see the notes after them."], "at_300_k_w_per_m_k": 0.952, "along_x_y_and_z_at_300_k_w_per_m_k": [0.886, 1.07, 0.902], "by_temperature_w_per_m_k": {"100 K": 0.436, "150 K": 0.653, "200 K": 0.796, "250 K": 0.889, "300 K": 0.952, "400 K": 1.03, "500 K": 1.07, "600 K": 1.09}, "notes_on_the_results": {"cautions": ["In this cell, halving or doubling the Gaussian changes the value at 300 K by 10%.", "In this cell, halving or doubling the Gaussian changes the value at 100 K by 22%."]}}, "run_times": ["r²SCAN+rVV10 relaxation, perturbation theory and Allen–Feldman sums in our DFT code (100 atoms): 583 s on 16 vCPUs (AMD EPYC)."]}